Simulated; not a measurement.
{"material": "amorphous SiO₂/largely crystalline HfO₂ with an oxide layer of 50% Al and 50% Ra", "family": "dipole layers between amorphous silica and largely crystalline hafnia", "design": {"dopant": "Ra", "codopant": "Al", "share": 50}, "added_cations_1e14_per_cm2": {"Al": 3.63, "Ra": 3.63}, "method": "Learned potentials made this structure. NEP89 quenched the two films, and PET-MAD relaxed them, and then, with every mass set to 25 u, melted the middle of the stack at 5000 K, held it at 3200 K for 4.5 ps, cooled it to 1400 K in 9 ps and then to 100 K, and relaxed it. r²SCAN at 500 eV (PAW, Γ point, dipole correction) then relaxed it for up to 12 steps, towards 0.12 eV/Å. Atoms tagged 0 stayed where the potentials put them, and those tagged 2 moved as one body. The undoped stacks' and crystalline oxides' values were calculated beforehand in the DFT code, with the same PAW files. A threshold shift is the vacuum step of a blank, which is the same stack with a layer of HfO₂, less this stack's.", "check_against_measurements": "This method missed its check: for six elements, differences between mean shifts were 0.32 V off, where 0.25 was allowed and predicting no change gives 0.44. That supports a large change's direction, and not its size. The other quantities are unchecked. Measured with Al alone, in other stacks: +40 mV for each 10¹⁴/cm² (Suarez-Segovia et al., IEEE Electron Device Letters), and +0.12 V for 0.56 nm of its oxide (Zheng et al., IEEE Transactions on Electron Devices, 2022). No measured shift was compared for Ra.", "limits": "There is no silicon channel, gate metal or fixed charge, and the layer was put at the interface by hand. The potentials have no explicit long-range electrostatics. PET-MAD's energies favour large dipoles more than r²SCAN's do, so it probably exaggerates differences between layers. The slab's free faces can set its gap. The melt's height is fixed by an assumed volume for each oxide, which the added thickness mostly repeats.", "note": "This is one small glass. Its step scatters from glass to glass by 0.6 to 1.2 V, depending on the layer, so only the mean of many is a prediction. A state's shares are as the DFT code divides it among the atoms, and another division would give other shares.", "zero_of_the_shifts": "The blank only adds HfO₂ to HfO₂, which should shift nothing, yet its vacuum step lies 0.26 ± 0.05 V from that of the stack with no layer, for an unknown cause. So the zero of these shifts is unsure by about that much, and those from the blank were mostly more negative than the measured ones.", "threshold_shift_of_all_cells_V": {"mean": -0.494, "standard_error": 0.077, "cells": 127, "mean_from_the_stack_with_no_layer": -0.227}, "r2SCAN": {"vacuum_step_hafnia_less_silica_eV": -0.435, "slab_gap_eV": 4.081, "highest_filled_state_shares": {"O": 0.94, "Si": 0.0, "Hf": 0.05, "Ra": 0.0, "Al": 0.0}, "lowest_empty_state_shares": {"O": 0.66, "Si": 0.17, "Hf": 0.08, "Ra": 0.06, "Al": 0.03}, "threshold_shift_V": -0.572, "largest_force_left_eV_per_angstrom": 0.09, "dopants": {"Al": {"effective_coordination_number": 3.92, "oxygen_bond_angstrom": 1.763, "share_of_its_oxygens_on_Si": 0.57, "share_of_its_oxygens_on_Hf": 0.43}, "Ra": {"effective_coordination_number": 6.17, "oxygen_bond_angstrom": 2.82, "share_of_its_oxygens_on_Si": 0.36, "share_of_its_oxygens_on_Hf": 0.76}}, "Si_O_Si_bridges": 41, "oxygens_on_one_Si": 14, "O_O_bonds": 0}, "structure_from_the_learned_potentials": {"cell_angstrom": [10.5, 10.5, 29.0], "elements": "O Si O Si O O O O O O Si O Si O O O O Si O Si O O O Si O O Si O O O O Si Si Si O O Si O Si O O O O O O O Si Si Si O Si O Si Si O Si O O O O Si O Si Si O O O O O O Si O O Hf O O Hf Hf Hf Hf O Hf O O Hf O Hf Hf Hf Hf O Hf O O O Hf O O Hf Hf O O O O O O O O O O O Hf Hf O O O O O Hf O Hf Hf O Hf Hf O O O Hf O O O O O O O Hf O O O O O O O O O Ra O Al O O O Ra O O Al Al O Ra O Ra Al", "tags": "011100111010010010100100011001100000111000110001110100000111101111111011211212222112122221111221122112222122121211212221211211122221121111121211111111111111111111", "positions_angstrom": [[3.092, 1.121, 7.507], [9.551, 9.455, 16.752], [5.148, 6.186, 9.852], [7.532, 10.184, 10.636], [2.183, 6.984, 5.716], [3.866, 6.94, 7.757], [1.777, 2.434, 9.275], [1.026, 9.881, 11.641], [3.578, 0.726, 11.172], [9.058, 6.115, 8.425], [2.505, 9.992, 10.93], [5.565, 9.463, 7.349], [1.804, 0.98, 8.473], [10.185, 8.238, 9.91], [3.583, 2.873, 5.693], [0.832, 9.074, 6.355], [8.778, 9.691, 11.56], [8.568, 6.41, 6.915], [2.065, 10.171, 9.378], [7.041, 9.083, 7.91], [3.903, 4.361, 7.99], [10.462, 9.634, 18.15], [1.005, 6.893, 8.028], [4.42, 4.039, 6.476], [9.868, 6.897, 6.025], [5.796, 7.644, 12.132], [8.298, 1.294, 15.227], [9.535, 0.22, 5.346], [8.294, 2.97, 7.976], [1.516, 3.746, 11.456], [8.124, 1.09, 10.003], [8.001, 0.454, 5.879], [0.483, 0.132, 6.081], [3.167, 1.306, 5.902], [6.786, 10.088, 5.141], [8.024, 4.979, 6.292], [4.784, 1.794, 10.84], [7.441, 5.934, 11.147], [7.894, 4.384, 11.196], [7.524, 7.674, 7.157], [7.779, 2.079, 5.701], [0.487, 0.898, 7.528], [7.213, 9.048, 9.5], [0.268, 5.876, 10.51], [7.997, 10.326, 7.408], [5.934, 3.531, 6.683], [3.774, 6.914, 6.112], [7.308, 2.281, 9.27], [2.5, 3.622, 10.143], [3.394, 8.777, 11.519], [7.532, 3.424, 6.624], [5.135, 5.165, 12.315], [3.947, 5.738, 8.863], [5.308, 9.598, 5.752], [4.627, 8.132, 5.4], [0.841, 7.464, 6.504], [4.285, 0.281, 5.334], [6.952, 3.587, 10.193], [6.168, 10.264, 11.494], [0.192, 8.671, 15.901], [0.15, 4.584, 11.475], [4.343, 5.45, 5.648], [10.367, 6.772, 9.211], [5.809, 6.258, 11.33], [9.358, 3.826, 10.862], [5.651, 8.17, 16.696], [3.976, 3.168, 10.558], [2.684, 5.236, 9.795], [0.759, 6.113, 16.614], [1.712, 0.873, 5.27], [10.206, 8.893, 11.424], [9.1, 2.591, 14.741], [3.834, 3.192, 21.852], [5.559, 1.232, 14.489], [3.05, 1.346, 20.04], [9.034, 8.439, 23.806], [1.466, 8.025, 17.403], [10.331, 3.188, 23.435], [2.42, 8.44, 22.334], [5.083, 3.188, 23.436], [6.555, 10.188, 22.044], [6.795, 1.588, 18.292], [7.895, 3.201, 18.117], [9.084, 6.687, 21.849], [9.333, 10.474, 19.763], [9.034, 1.441, 23.806], [10.331, 6.687, 23.434], [10.332, 10.187, 23.435], [7.668, 1.438, 22.331], [4.178, 9.318, 16.077], [2.716, 8.451, 20.243], [3.832, 3.351, 19.677], [5.531, 10.375, 18.482], [9.083, 10.187, 21.849], [3.785, 8.441, 23.81], [6.796, 8.771, 18.267], [8.68, 5.314, 15.267], [3.785, 4.945, 23.811], [2.419, 4.941, 22.335], [3.969, 6.68, 19.783], [5.526, 3.271, 14.644], [0.975, 4.938, 23.857], [3.785, 1.441, 23.809], [9.035, 4.94, 23.807], [1.306, 6.69, 22.046], [8.458, 6.166, 17.894], [9.085, 3.188, 21.848], [6.228, 8.437, 23.855], [10.373, 1.615, 19.498], [6.556, 3.188, 22.046], [6.946, 1.528, 16.179], [5.082, 10.187, 23.436], [1.347, 5.175, 18.525], [2.896, 6.614, 18.081], [6.227, 1.438, 23.857], [5.31, 8.143, 19.556], [1.306, 3.188, 22.047], [1.306, 10.19, 22.047], [7.669, 4.938, 22.331], [7.831, 1.462, 20.187], [2.418, 1.44, 22.335], [9.164, 6.528, 19.746], [0.431, 7.136, 18.956], [7.668, 8.439, 22.332], [3.846, 9.997, 19.647], [10.468, 4.88, 20.01], [8.178, 8.425, 19.96], [3.834, 10.19, 21.851], [5.082, 6.688, 23.435], [6.555, 6.688, 22.044], [3.834, 6.691, 21.851], [7.934, 4.933, 20.269], [2.931, 9.606, 17.794], [0.977, 8.439, 23.859], [5.133, 2.574, 18.424], [2.594, 5.023, 20.259], [9.204, 3.352, 19.629], [5.032, 5.038, 19.446], [10.321, 3.982, 17.659], [0.977, 1.438, 23.859], [8.214, 8.562, 16.664], [6.227, 4.937, 23.857], [2.75, 8.104, 15.643], [2.6, 3.626, 18.119], [9.433, 0.409, 15.978], [8.072, 10.432, 18.212], [1.388, 1.638, 17.147], [7.474, 0.517, 14.066], [4.976, 9.186, 12.247], [7.593, 3.984, 12.792], [10.189, 7.865, 12.644], [4.172, 0.827, 15.813], [6.105, 4.912, 17.036], [5.436, 2.127, 12.342], [10.273, 4.834, 13.033], [8.958, 4.15, 14.023], [9.609, 5.405, 16.76], [4.912, 9.703, 13.957], [7.911, 8.023, 14.038], [5.75, 1.617, 9.484], [1.763, 6.842, 13.713], [5.779, 3.744, 13.02]]}, "structure_after_r2SCAN": {"cell_angstrom": [10.5, 10.5, 29.0], "elements": "O Si O Si O O O O O O Si O Si O O O O Si O Si O O O Si O O Si O O O O Si Si Si O O Si O Si O O O O O O O Si Si Si O Si O Si Si O Si O O O O Si O Si Si O O O O O O Si O O Hf O O Hf Hf Hf Hf O Hf O O Hf O Hf Hf Hf Hf O Hf O O O Hf O O Hf Hf O O O O O O O O O O O Hf Hf O O O O O Hf O Hf Hf O Hf Hf O O O Hf O O O O O O O Hf O O O O O O O O O Ra O Al O O O Ra O O Al Al O Ra O Ra Al", "tags": "011100111010010010100100011001100000111000110001110100000111101111111011211212222112122221111221122112222122121211212221211211122221121111121211111111111111111111", "positions_angstrom": [[3.092, 1.121, 7.507], [9.981, 9.505, 16.473], [5.196, 6.175, 9.786], [7.537, 10.209, 10.596], [2.183, 6.984, 5.716], [3.866, 6.94, 7.757], [1.791, 2.433, 9.261], [0.997, 9.955, 11.576], [3.568, 0.779, 11.139], [9.058, 6.115, 8.425], [2.5, 10.037, 10.926], [5.565, 9.463, 7.349], [1.804, 0.98, 8.473], [10.178, 8.275, 9.86], [3.583, 2.873, 5.693], [0.832, 9.074, 6.355], [8.754, 9.692, 11.521], [8.568, 6.41, 6.915], [2.095, 10.166, 9.353], [7.041, 9.083, 7.91], [3.903, 4.361, 7.99], [10.829, 9.684, 17.902], [1.005, 6.893, 8.028], [4.42, 4.039, 6.476], [9.868, 6.897, 6.025], [5.858, 7.715, 11.971], [8.586, 1.294, 15.014], [9.535, 0.22, 5.346], [8.294, 2.97, 7.976], [1.558, 3.739, 11.432], [8.138, 1.103, 9.967], [8.001, 0.454, 5.879], [0.483, 0.132, 6.081], [3.167, 1.306, 5.902], [6.786, 10.088, 5.141], [8.024, 4.979, 6.292], [4.839, 1.775, 10.795], [7.518, 5.982, 11.048], [7.977, 4.435, 11.135], [7.524, 7.674, 7.157], [7.779, 2.079, 5.701], [0.487, 0.898, 7.528], [7.227, 9.041, 9.486], [0.34, 5.916, 10.471], [7.997, 10.326, 7.408], [5.934, 3.531, 6.683], [3.774, 6.914, 6.112], [7.323, 2.306, 9.26], [2.543, 3.607, 10.135], [3.39, 8.839, 11.55], [7.532, 3.424, 6.624], [5.251, 5.218, 12.265], [3.947, 5.738, 8.863], [5.308, 9.598, 5.752], [4.627, 8.132, 5.4], [0.841, 7.464, 6.504], [4.285, 0.281, 5.334], [7.004, 3.611, 10.181], [6.106, 10.366, 11.337], [0.669, 8.781, 15.641], [0.219, 4.62, 11.423], [4.343, 5.45, 5.648], [10.365, 6.797, 9.206], [5.893, 6.297, 11.248], [9.432, 3.876, 10.776], [6.09, 8.142, 16.433], [4.027, 3.164, 10.518], [2.709, 5.229, 9.794], [1.022, 6.184, 16.399], [1.712, 0.873, 5.27], [10.202, 8.926, 11.384], [9.32, 2.626, 14.534], [4.262, 3.228, 21.639], [5.809, 1.278, 14.392], [3.437, 1.361, 19.845], [9.462, 8.475, 23.594], [1.848, 8.072, 17.226], [10.759, 3.224, 23.222], [2.848, 8.476, 22.121], [5.511, 3.224, 23.224], [6.983, 10.224, 21.832], [7.157, 1.606, 18.106], [8.222, 3.224, 17.889], [9.512, 6.723, 21.636], [9.706, 10.52, 19.532], [9.462, 1.477, 23.594], [10.759, 6.723, 23.222], [10.76, 10.223, 23.223], [8.096, 1.474, 22.118], [4.56, 9.32, 15.964], [3.126, 8.487, 20.035], [4.174, 3.378, 19.455], [5.877, 10.344, 18.156], [9.511, 10.223, 21.637], [4.213, 8.477, 23.597], [7.219, 8.75, 18.025], [8.828, 5.352, 15.184], [4.213, 4.981, 23.598], [2.847, 4.977, 22.122], [4.35, 6.692, 19.568], [5.684, 3.296, 14.554], [1.403, 4.974, 23.644], [4.213, 1.477, 23.596], [9.463, 4.976, 23.595], [1.734, 6.726, 21.833], [8.758, 6.274, 17.748], [9.513, 3.224, 21.636], [6.656, 8.473, 23.642], [10.73, 1.654, 19.247], [6.984, 3.224, 21.833], [7.255, 1.518, 15.998], [5.51, 10.223, 23.223], [1.699, 5.196, 18.291], [3.25, 6.633, 17.875], [6.655, 1.474, 23.645], [5.706, 8.153, 19.313], [1.734, 3.224, 21.835], [1.734, 10.226, 21.834], [8.097, 4.974, 22.118], [8.209, 1.496, 19.976], [2.846, 1.476, 22.122], [9.555, 6.574, 19.557], [0.808, 7.185, 18.766], [8.096, 8.475, 22.119], [4.248, 10.023, 19.423], [10.853, 4.911, 19.796], [8.566, 8.468, 19.774], [4.262, 10.226, 21.638], [5.51, 6.724, 23.222], [6.983, 6.724, 21.832], [4.262, 6.727, 21.638], [8.338, 4.96, 20.066], [3.265, 9.64, 17.625], [1.405, 8.475, 23.646], [5.491, 2.567, 18.26], [2.96, 5.07, 20.047], [9.571, 3.398, 19.375], [5.386, 5.051, 19.245], [10.619, 4.058, 17.458], [1.405, 1.474, 23.646], [8.661, 8.605, 16.427], [6.655, 4.973, 23.644], [3.188, 8.074, 15.526], [2.938, 3.646, 17.908], [9.777, 0.465, 15.742], [8.412, 10.446, 18.019], [1.789, 1.599, 16.906], [7.73, 0.521, 13.877], [5.021, 9.224, 12.176], [7.689, 4.048, 12.726], [10.215, 7.888, 12.573], [4.419, 0.851, 15.673], [6.388, 4.921, 16.828], [5.521, 2.162, 12.263], [10.358, 4.91, 12.958], [9.08, 4.201, 13.935], [9.866, 5.479, 16.604], [5.183, 9.704, 13.872], [7.931, 8.069, 13.947], [5.769, 1.673, 9.392], [1.809, 6.94, 13.714], [5.877, 3.774, 12.931]]}, "run_times": ["melt and quench of 2 cells with the learned potential PET-MAD, 64 runs (162 atoms): 1,942 to 4,843 s each on 4 vCPUs (AMD EPYC, Intel Xeon).", "r²SCAN relaxation, 128 runs (162 atoms): 213 to 3,487 s each on 16 vCPUs (AMD EPYC, Intel Xeon).", "HSE06 single point, 4 runs (162 atoms): 489 to 642 s each on 16 vCPUs (AMD EPYC)."]}